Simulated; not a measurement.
{"formula": "Zn5Te4S", "space_group": "Imm2", "property": "point defect", "of": {"defect": "interstitial H"}, "method": {"name": "r²SCAN+rVV10 supercell at one k-point, searched from several starting structures in PBEsol, corrected for its size, and set against HSE06's band edges", "program": "VASP 6.6.1, with our DFT code for the band edges and the permittivity, and pydefect 0.10.1 for the correction", "known_error": "Hydrogen's levels were 0.07 eV from measured ones on average in eight semiconductors; formation energies were 0.5 eV off for Schottky and Frenkel pairs, nearly all in halides, and a like calculation of neutral oxygen vacancies was 0.8 eV off."}, "notes": ["Charges from +1 to −1 were calculated, in a supercell of 50 atoms whose images lie 10.3 Å apart. There, at one mean-value k-point, away from Γ, VASP relaxed eleven defect structures with PBEsol, and then, with r²SCAN+rVV10, the best at each charge that the defect held. A relaxation stops, often at its first step in the second functional, once it is predicted to gain under 4 meV more in the first or 8 meV in the second, and that gain is counted. One that runs out of steps may have up to 50 meV left. The size correction (after Kumagai and Oba) uses a static permittivity of 10.1 to 10.5 by axis.", "H₂ is taken as no richer than at 1000 K and 1 bar, and all else is at 0 K. Steam and hydrogen's other gaseous compounds are counted only as solids at 0 K, so in a crystal that hydrogen reduces easily the true formation energy is higher.", "Only its likeliest places were calculated, so a lower one may have been missed. Only the nearest neighbours are listed, so longer bonds may be left out.", "The remaining notes are on the crystal's structure and ground state.", "The gap in r²SCAN+rVV10 is typically 20 to 30% too narrow, by our tests.", "With spin–orbit coupling a gap in r²SCAN+rVV10 is usually too narrow, so it needn't be nearer the real one than the gap without."], "caution": "Some of these results are doubtful; see the notes after them.", "structure": {"cell": {"a": 4.204, "b": 21.059, "c": 5.909}, "sites": [["Zn", "2a", 0, 0, 0], ["Zn", "4d", 0, 0.2007, 0.0522], ["Zn", "4d", 0, 0.4113, 0.0535], ["Te", "4d", 0, 0.0953, 0.2894], ["Te", "4d", 0, 0.3048, 0.2916], ["S", "2b", 0, 0.5, 0.2928]], "relaxed_in": "r²SCAN+rVV10", "starting_structure": "a calculated one, made by putting other elements into a structure from the Materials Project or the Crystallography Open Database and relaxing it with the learned potential PET-OMat"}, "values": {"host_band_gap_eV": 1.97, "stable_charges": [1, -1], "transition_levels": [{"charges": "+1/-1", "above_valence_band_eV": 0.95, "below_conduction_band_eV": 1.02}], "formation_energy_with_fermi_level_at_valence_band_top_eV": {"+1": 0.91, "0": 2.34, "-1": 2.81}, "formation_energy_with_fermi_level_in_mid_gap_eV": 1.83, "growth_for_these_energies": {"favours_the_defect": "most", "chemical_potentials_from_elements_at_0_K_eV": {"H": -0.71}, "in_equilibrium_with": ["H₂ gas at 1000 K and 1 bar"]}, "capture_of_a_carrier": {"charge_before": 0, "captures": "hole", "zero_phonon_line_eV": 1.43, "relaxation_energy_eV": 1.14, "mean_phonon_energy_meV": 111, "huang_rhys_factor": null, "classical_barrier_to_nonradiative_capture_eV": 0.02, "emission_peak_if_radiative_eV": null, "emission_width_at_300_K_eV": null}}, "ground_state": {"method": "r²SCAN+rVV10", "program": "our DFT code", "energy_above_hull_meV_per_atom": 30, "magnetic_order": "none"}, "notes_on_the_results": {"notes": ["Aligned by the mean electrostatic potential, HSE06's valence-band top lies 0.25 eV below r²SCAN+rVV10's, and its conduction-band bottom 0.25 eV above r²SCAN+rVV10's, whose gap is 1.46 eV with the supercell's settings. These values leave out spin–orbit coupling, which narrows the ground state's gap by 0.16 eV. Unless it is said below, a deep level stays put while those edges move, so its depth changes by that edge's shift.", "The level (+1/−1) takes more than one electron at once (negative U), and there the charge 0 lies 0.48 eV higher.", "At a charge of +1, it has 1 S at 1.36 Å, and one Zn atom has moved 0.9 Å away from it. At a charge of −1, it has 2 Zn at 1.63 to 1.81 Å.", "At a charge of 0 the defect can capture a hole from the valence-band top, which frees 1.43 eV. The atoms then move, by 4.9 amu^½ Å in mass-weighted distance, and give 1.14 eV to phonons, so the emission peaks at 0.29 eV. Of that relaxation, 0.05 eV is the correction for the cell's size, mostly for the ions' polarisation beyond it. The motion and its forces are only those within the cell. By the forces that set off that motion, the phonons' mean energy is 111 meV, and so the Huang–Rhys factor is 10. That makes the band 0.84 eV wide at half its height in the cold, and 0.85 eV at 300 K. The two states' parabolas cross 0.02 eV up, which is the classical barrier to capture without light. Any error in HSE06's gap passes into these energies. This capture is at the level (+1/0), 1.43 eV above the valence-band top and 0.54 eV below the conduction-band bottom. That isn't among the levels above, since the state at a charge of 0 misses being stable by 0.48 eV where it comes nearest. In that state, with one unpaired electron and 61% of the atoms' spin on one S and one Zn, it has 1 S at 1.65 Å and 1 Zn at 1.73 Å. Stiff modes rule the phonons' mean energy, and far softer ones the atoms' motion, so that Huang–Rhys factor can't be trusted. By these energies so much of what the capture frees goes to phonons that it would hardly give light, so its peak and width are only for information. In our tests in GaN, this method's emission peaks were 0.15 to 0.9 eV too low.", "These further numbers aren't settled. At a charge of 0 the search for a trapped hole found one that is bound by 0.39 eV, but only 23% of it lies on its leading atom. The distortion that traps the hole costs 0.60 eV, so that its light would peak at 0.98 eV."]}, "run_times": {"this_property": ["Our DFT code, r²SCAN single point, 2 runs (10 atoms): 11 s (40 k-points) and 23 s (200 k-points) on 4 vCPUs (AMD EPYC).", "Our DFT code, r²SCAN single point with band energies, 3 runs (10 atoms): from 10 s (40 k-points, bands at 8 k-points) to 23 s (40 k-points, bands at 60 k-points) on 4 vCPUs, summing to 46 s.", "Our DFT code, HSE06 single point with band energies (10 atoms, 48 k-points, bands at 1 k-point): 91 s on 16 vCPUs (AMD EPYC).", "Our DFT code, r²SCAN DFPT Γ-point phonons, permittivity and Born charges with their ground state (10 atoms, 64 k-points, 432-point k-mesh for the density and further k-points of its own for the field's response): 7.2 min on 4 vCPUs (Intel Xeon Platinum 8488C).", "pydefect, finite-size charge corrections, 18 runs: 2 to 3 s each on 4 vCPUs (AMD EPYC), summing to 39 s.", "Its runs, timed or not, include those on the perfect crystal, and any on an element, but not those behind its hull of competing phases."]}}